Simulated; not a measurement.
{"formula": "Sr3In4Ga2", "space_group": "C2/m", "property": "optical response and colour of a metal", "method": {"name": "r²SCAN", "program": "dft", "known_error": "In our tests on 21 metals, its reflectance near 633 nm missed the measured one by 4 percentage points in the median, but by 19 to 28 in copper, TiN and AuAl₂, and in an earlier test by 38 in VN."}, "notes": ["The spectrum is that of independent particles, without local fields or spin–orbit coupling. The free electrons' damping isn't calculated, but taken as 0.1 eV. The transitions between bands are smeared by 0.1 eV, and their lifetimes, which would smooth peaks and dips, are left out.", "A reflectance is a flat surface's at normal incidence, and the colour is that of its mirror reflection in daylight. They and ε are means over polarisations. The film is free-standing and has that mean ε, and the sunlight is AM1.5G. The sphere is far smaller than the wavelength, and a value for a range is a mean over photon energy.", "The lowest plasmon is taken as the first energy at which ε₁ rises through zero with an ε₂ under 2, or under 5 if that zero is sharp. The strongest peak of energy loss can lie far higher. Over 8 eV ε₁ often grazes zero, so the plasmon can be many eV wide, and another zero could have counted. Its energy hasn't been tested against measurement."], "structure": {"cell": {"a": 11.719, "b": 4.873, "c": 9.429, "beta": 105.9}, "sites": [["Sr", "2a", 0, 0, 0], ["Sr", "4i", 0.3643, 0, 0.3171], ["In", "4i", 0.1016, 0, 0.4262], ["In", "4i", 0.283, 0, 0.9394], ["Ga", "4i", 0.331, 0, 0.6705]], "relaxed_in": "r²SCAN", "starting_structure": "a calculated one from the Alexandria database"}, "values": {"unscreened_plasma_energy_of_free_electrons_eV": 2.64, "least_unscreened_plasma_energy_over_polarisations_eV": 2.05, "polarisation_of_plasmon_and_onset": "in the direction in which the crystal conducts best", "lowest_plasmon_eV": 11.02, "interband_onset_eV": null, "reflectance_percent": {"450 nm": 58, "550 nm": 61, "633 nm": 58, "650 nm": 58}, "permittivity_at_633_nm": {"ε1": 1.7, "ε2": 28}, "interband_ε2": {"0.5 eV": 41, "0.75 eV": 33, "1 eV": 21, "1.25 eV": 25, "1.5 eV": 25, "2 eV": 27, "3 eV": 14, "5 eV": 4.0}, "colour_CIELAB": {"L*": 82, "a*": -1, "b*": 2, "C*": 2}, "sunlight_absorbed_by_an_opaque_piece_percent": 43, "daylight_through_a_10_nm_film_percent": 18, "width_of_hyperbolic_range_eV": 0.0, "absorption_of_a_small_sphere_in_water_um2_per_um3": {"400 to 700 nm": 14, "700 to 1350 nm": 4.4}, "mean_interband_ε2_from_800_to_2500_nm": 28}, "ground_state": {"method": "r²SCAN", "program": "dft", "energy_above_hull_meV_per_atom": 74, "magnetic_order": "none"}, "notes_on_the_results": {"notes": ["The free electrons' plasma energy is 2.64 eV (3.3 along b, 2.4 at 34° from a and 2.1 at 50° from c). The plasmon is given for light polarised in the direction in which the crystal conducts best. That polarisation's ε₁ first rises through zero at 0.94 eV, but with an ε₂ of 27 that is too damped to count as a plasmon. The lowest zero that is sharp, or has little loss, is the plasmon at 11.02 eV.", "Up to 8 eV, the mean ε₂ of the transitions between bands has a local peak of 28 at 1.8 eV. For light polarised in the direction in which the crystal conducts best, the ε₂ of the transitions between bands is already over 1 at 0.3 eV, the lowest energy that is looked at, so no onset is given. A clear window, in which it stays under 1 just above the plasmon, is looked for only where the plasmon lies under 5 eV.", "At 633 nm, by axis, ε is −0.31 + 28i at 45° from c, 0.30 + 26i along b and 5.1 + 29i at 29° from a. Depending on the polarisation, the reflectance runs from 57 to 59%, a contrast of 2 points.", "The absorption of a small sphere of it in water has no strong, clear peak between 0.5 and 5 eV, but rises to 128 μm² per μm³ by 5 eV. The sphere's plasmon needs ε₁ near −3.5 and a small ε₂.", "From 0.3 eV, the lowest energy that is looked at, to 0.95 eV, ε₁ is negative for one polarisation and positive for another, and that is the widest of several such stretches. But to count as hyperbolic it has to be larger in size than ε₂ in both, and no such range is 0.05 eV wide. Within that stretch it comes nearest at 0.45 eV, where ε is −34 + 54i along b and 15 + 24i at 40° from a."]}, "run_times": {"this_property": ["r²SCAN single point with independent-particle optics (9 atoms, 240 k-points, 141 bands, k·p interpolation between the k-points): 3.1 min on 4 vCPUs (Intel Xeon)."]}}